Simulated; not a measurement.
{"material": "amorphous SiO₂/largely crystalline HfO₂ with an oxide layer of 75% B and 25% Pm", "family": "dipole layers between amorphous silica and largely crystalline hafnia", "design": {"dopant": "B", "codopant": "Pm", "share": 25}, "added_cations_1e14_per_cm2": {"B": 5.44, "Pm": 1.81}, "method": "Learned potentials made this structure. NEP89 quenched the two films, and PET-MAD relaxed them, and then, with every mass set to 25 u, melted the middle of the stack at 5000 K, held it at 3200 K for 4.5 ps, cooled it to 1400 K in 9 ps and then to 100 K, and relaxed it. r²SCAN in our DFT code at 500 eV (PAW, Γ point, dipole correction) then relaxed it for up to 12 steps, towards 0.12 eV/Å. Atoms tagged 0 stayed where the potentials put them, and those tagged 2 moved as one body. The undoped stacks' and crystalline oxides' values were calculated beforehand in our DFT code, with the same PAW files. A threshold shift is the vacuum step of a blank, which is the same stack with a layer of HfO₂, less this stack's. The learned potential is poor for open 4f shells, so it melted La in place of Pm, and only the DFT relaxation tells the two apart. There Pm is trivalent, with its 4f electrons held in the core, so their levels are left out of the gap.", "check_against_measurements": "This method missed its check: for six elements, differences between mean shifts were 0.32 V off, where 0.25 was allowed and predicting no change gives 0.44. That supports a large change's direction, and not its size. The other quantities are unchecked. No measured shift was compared for B. No measured shift was compared for Pm.", "limits": "There is no silicon channel, gate metal or fixed charge, and the layer was put at the interface by hand. The potentials have no explicit long-range electrostatics. PET-MAD's energies favour large dipoles more than r²SCAN's do, so it probably exaggerates differences between layers. The slab's free faces can set its gap. The melt's height is fixed by an assumed volume for each oxide, which the added thickness mostly repeats.", "note": "This is one small glass. Its step scatters from glass to glass by 0.6 to 1.2 V, depending on the layer, so only the mean of many is a prediction. A state's shares are as our DFT code divides it among the atoms, and another division would give other shares.", "caution": "Some of these results are doubtful; see the notes after them.", "zero_of_the_shifts": "The blank only adds HfO₂ to HfO₂, which should shift nothing, yet its vacuum step lies 0.26 ± 0.05 V from that of the stack with no layer, for an unknown cause. So the zero of these shifts is unsure by about that much, and those from the blank were mostly more negative than the measured ones.", "threshold_shift_of_all_cells_V": {"mean": -0.311, "standard_error": 0.077, "cells": 128, "mean_from_the_stack_with_no_layer": -0.047}, "r2SCAN": {"vacuum_step_hafnia_less_silica_eV": -1.052, "slab_gap_eV": 4.185, "highest_filled_state_shares": {"O": 0.94, "Si": 0.0, "Hf": 0.05, "B": 0.01, "Pm": 0.0}, "lowest_empty_state_shares": {"O": 0.38, "Si": 0.0, "Hf": 0.61, "B": 0.0, "Pm": 0.01}, "threshold_shift_V": -0.739, "largest_force_left_eV_per_angstrom": 0.085, "dopants": {"B": {"effective_coordination_number": 2.99, "oxygen_bond_angstrom": 1.373, "share_of_its_oxygens_on_Si": 0.22, "share_of_its_oxygens_on_Hf": 0.78}, "Pm": {"effective_coordination_number": 5.05, "oxygen_bond_angstrom": 2.356, "share_of_its_oxygens_on_Si": 0.0, "share_of_its_oxygens_on_Hf": 1.0}}, "Si_O_Si_bridges": 46, "oxygens_on_one_Si": 4, "O_O_bonds": 0}, "structure_from_the_learned_potentials": {"cell_angstrom": [10.5, 10.5, 29.0], "elements": "O O Si O Si O Si O O O O Si O Si O O Si O O O O O O Si O O O O Si O O O Si Si Si O O Si O O Si O Si O O Si Si O O Si O Si Si O Si Si O O O O O O O O O O O Si O O Si Si Hf O O Hf O Hf Hf O O O O O O Hf O Hf O O O O O Hf Hf O Hf Hf O O Hf Hf O O Hf Hf Hf O O Hf O Hf O O O O O O Hf Hf O O O Hf O Hf O O O O O O O O O O O O Hf O O O Hf Hf B O O O O O B B O Pm O O B Pm B O O B O O", "tags": "11100011000100101010111111001111011110100100110001010000101110011011010122222211221222221121222212211121121121211122221212121121112111112112112111111111111111111111", "positions_angstrom": [[7.301, 2.809, 10.411], [3.447, 5.698, 9.855], [0.515, 6.3, 10.825], [10.055, 2.446, 9.049], [4.059, 4.326, 6.099], [10.076, 6.903, 7.891], [3.247, 6.065, 11.415], [8.333, 1.421, 12.538], [9.13, 8.247, 6.013], [6.52, 6.773, 7.854], [8.006, 0.011, 5.945], [4.437, 8.702, 10.656], [5.602, 4.932, 6.034], [1.937, 6.441, 5.792], [1.198, 7.396, 9.828], [5.473, 0.71, 6.682], [6.72, 5.383, 12.411], [7.048, 4.171, 8.086], [7.547, 6.76, 12.327], [9.766, 10.467, 7.798], [8.899, 0.348, 10.216], [5.491, 7.868, 9.823], [3.503, 9.54, 9.605], [3.072, 0.618, 9.506], [4.869, 3.508, 9.48], [9.913, 7.122, 11.622], [3.003, 5.303, 5.254], [2.064, 6.485, 7.417], [9.006, 0.139, 11.799], [7.403, 3.932, 12.804], [2.07, 3.475, 9.499], [5.002, 7.188, 15.511], [3.913, 1.186, 6.526], [8.447, 7.748, 11.468], [6.423, 3.957, 9.635], [5.285, 9.758, 11.56], [1.692, 5.877, 11.824], [9.46, 9.825, 6.308], [6.405, 5.165, 10.775], [7.665, 1.368, 8.139], [1.809, 9.397, 6.049], [8.073, 7.835, 9.888], [6.841, 5.403, 7.031], [6.835, 9.361, 8.058], [8.363, 9.212, 12.167], [0.489, 3.431, 9.937], [6.793, 7.977, 8.913], [0.389, 10.054, 5.524], [3.007, 0.001, 5.816], [4.766, 0.735, 11.975], [3.948, 2.685, 5.807], [3.464, 4.256, 9.137], [1.074, 7.456, 8.252], [0.328, 6.162, 5.486], [9.141, 1.09, 8.814], [9.542, 6.713, 6.364], [2.038, 1.636, 12.824], [3.537, 4.511, 7.58], [4.0, 1.315, 10.664], [5.871, 1.8, 12.396], [10.454, 4.966, 10.057], [3.166, 1.264, 7.971], [1.465, 8.93, 7.612], [0.355, 2.732, 11.392], [3.682, 7.621, 11.61], [2.218, 7.992, 5.287], [0.064, 0.146, 12.216], [7.254, 2.518, 12.015], [8.254, 5.712, 6.251], [1.595, 0.751, 10.188], [6.946, 0.243, 7.188], [1.044, 1.29, 11.632], [9.878, 8.74, 23.309], [2.874, 2.242, 21.74], [8.123, 4.646, 23.736], [8.126, 0.832, 22.221], [9.872, 2.245, 21.737], [4.625, 0.832, 22.224], [6.359, 7.321, 19.581], [3.947, 0.431, 13.36], [2.874, 7.49, 21.724], [1.126, 9.884, 23.741], [8.868, 3.99, 16.459], [8.129, 9.889, 23.742], [9.876, 4.963, 21.921], [6.376, 8.741, 23.313], [6.374, 10.217, 21.932], [1.128, 6.078, 22.204], [2.901, 5.387, 14.16], [8.169, 1.02, 20.17], [4.622, 9.888, 23.747], [2.36, 9.293, 18.626], [9.881, 7.491, 21.721], [2.876, 3.496, 23.322], [6.375, 3.499, 23.317], [8.124, 2.203, 23.693], [4.41, 4.98, 18.472], [9.874, 3.497, 23.319], [9.877, 10.217, 21.925], [5.887, 5.774, 13.786], [8.76, 7.747, 16.379], [8.181, 4.922, 18.38], [4.627, 2.201, 23.697], [6.294, 5.787, 18.133], [3.978, 2.697, 15.836], [1.126, 0.831, 22.219], [9.763, 2.132, 19.583], [1.337, 6.459, 19.887], [1.126, 7.442, 23.68], [2.983, 2.217, 19.558], [1.126, 4.64, 23.737], [0.905, 5.297, 18.281], [3.329, 6.667, 17.927], [4.504, 0.885, 20.075], [6.376, 4.964, 21.916], [8.129, 7.448, 23.675], [6.371, 2.243, 21.737], [2.878, 4.961, 21.923], [2.946, 7.738, 19.613], [8.126, 6.081, 22.202], [9.909, 4.093, 19.184], [4.627, 4.645, 23.738], [7.946, 6.053, 20.071], [2.876, 8.739, 23.312], [2.51, 4.11, 18.987], [3.041, 6.428, 15.798], [1.122, 2.198, 23.694], [4.612, 6.226, 20.131], [4.866, 8.589, 19.095], [6.598, 0.21, 18.114], [6.378, 7.494, 21.723], [10.409, 8.042, 15.374], [4.061, 4.546, 16.552], [2.857, 1.628, 17.56], [1.128, 1.449, 19.988], [0.741, 3.527, 16.887], [4.629, 7.447, 23.675], [9.418, 6.364, 17.682], [6.332, 1.692, 19.577], [2.876, 10.215, 21.928], [1.292, 5.98, 16.536], [4.918, 3.163, 19.163], [4.626, 6.08, 22.202], [0.954, 1.38, 16.603], [10.069, 3.427, 16.157], [9.834, 1.268, 17.801], [5.564, 1.707, 16.095], [4.056, 4.882, 12.184], [2.352, 8.356, 15.575], [7.552, 8.445, 18.291], [6.076, 6.665, 14.866], [3.696, 4.537, 13.481], [0.836, 10.022, 16.15], [3.948, 9.724, 17.242], [7.542, 2.945, 18.51], [7.371, 6.947, 15.298], [7.385, 9.669, 17.69], [7.842, 1.733, 16.264], [1.037, 8.763, 15.672], [2.589, 1.309, 15.089], [10.09, 2.297, 15.321], [2.842, 1.109, 13.756], [4.114, 3.35, 13.99], [8.057, 9.749, 16.483]]}, "structure_after_r2SCAN": {"cell_angstrom": [10.5, 10.5, 29.0], "elements": "O O Si O Si O Si O O O O Si O Si O O Si O O O O O O Si O O O O Si O O O Si Si Si O O Si O O Si O Si O O Si Si O O Si O Si Si O Si Si O O O O O O O O O O O Si O O Si Si Hf O O Hf O Hf Hf O O O O O O Hf O Hf O O O O O Hf Hf O Hf Hf O O Hf Hf O O Hf Hf Hf O O Hf O Hf O O O O O O Hf Hf O O O Hf O Hf O O O O O O O O O O O O Hf O O O Hf Hf B O O O O O B B O Pm O O B Pm B O O B O O", "tags": "11100011000100101010111111001111011110100100110001010000101110011011010122222211221222221121222212211121121121211122221212121121112111112112112111111111111111111111", "positions_angstrom": [[7.33, 2.807, 10.388], [3.455, 5.666, 9.889], [0.54, 6.295, 10.834], [10.055, 2.446, 9.049], [4.059, 4.326, 6.099], [10.076, 6.903, 7.891], [3.271, 6.019, 11.455], [8.399, 1.433, 12.501], [9.13, 8.247, 6.013], [6.52, 6.773, 7.854], [8.006, 0.011, 5.945], [4.433, 8.677, 10.67], [5.602, 4.932, 6.034], [1.937, 6.441, 5.792], [1.214, 7.388, 9.828], [5.473, 0.71, 6.682], [6.769, 5.372, 12.414], [7.048, 4.171, 8.086], [7.537, 6.783, 12.314], [9.766, 10.467, 7.798], [8.941, 0.326, 10.206], [5.487, 7.868, 9.814], [3.487, 9.524, 9.631], [3.086, 0.609, 9.51], [4.882, 3.498, 9.472], [9.923, 7.108, 11.618], [3.003, 5.303, 5.254], [2.064, 6.485, 7.417], [9.064, 0.139, 11.792], [7.478, 3.93, 12.765], [2.076, 3.464, 9.484], [5.127, 6.917, 15.71], [3.913, 1.186, 6.526], [8.463, 7.754, 11.463], [6.434, 3.954, 9.638], [5.279, 9.73, 11.576], [1.707, 5.862, 11.849], [9.46, 9.825, 6.308], [6.41, 5.158, 10.781], [7.665, 1.368, 8.139], [1.809, 9.397, 6.049], [8.076, 7.846, 9.886], [6.841, 5.403, 7.031], [6.835, 9.361, 8.058], [8.417, 9.216, 12.169], [0.496, 3.436, 9.925], [6.793, 7.977, 8.913], [0.389, 10.054, 5.524], [3.007, 0.001, 5.816], [4.803, 0.727, 11.956], [3.948, 2.685, 5.807], [3.474, 4.242, 9.14], [1.074, 7.456, 8.252], [0.328, 6.162, 5.486], [9.141, 1.09, 8.814], [9.542, 6.713, 6.364], [2.077, 1.722, 12.802], [3.537, 4.511, 7.58], [4.046, 1.304, 10.639], [5.932, 1.771, 12.346], [10.48, 4.975, 10.044], [3.166, 1.264, 7.971], [1.465, 8.93, 7.612], [0.352, 2.754, 11.385], [3.708, 7.58, 11.629], [2.218, 7.992, 5.287], [0.118, 0.162, 12.221], [7.309, 2.514, 11.994], [8.254, 5.712, 6.251], [1.621, 0.785, 10.195], [6.946, 0.243, 7.188], [1.07, 1.33, 11.636], [10.016, 8.369, 23.458], [3.012, 1.872, 21.89], [8.261, 4.276, 23.885], [8.265, 0.461, 22.37], [10.01, 1.874, 21.887], [4.763, 0.461, 22.373], [6.477, 6.956, 19.706], [3.964, 0.474, 13.343], [3.012, 7.119, 21.873], [1.264, 9.513, 23.89], [8.912, 3.664, 16.605], [8.267, 9.518, 23.891], [10.014, 4.592, 22.07], [6.515, 8.37, 23.462], [6.513, 9.846, 22.081], [1.266, 5.707, 22.353], [2.991, 5.205, 14.265], [8.308, 0.658, 20.309], [4.761, 9.517, 23.896], [2.388, 8.906, 18.878], [10.019, 7.12, 21.87], [3.014, 3.125, 23.471], [6.513, 3.128, 23.466], [8.262, 1.832, 23.842], [4.54, 4.589, 18.639], [10.012, 3.126, 23.469], [10.015, 9.846, 22.075], [5.968, 5.718, 13.819], [8.888, 7.451, 16.561], [8.324, 4.57, 18.527], [4.765, 1.83, 23.846], [6.414, 5.414, 18.284], [4.214, 2.45, 15.814], [1.264, 0.46, 22.369], [9.911, 1.779, 19.735], [1.445, 6.062, 20.074], [1.264, 7.071, 23.829], [3.117, 1.832, 19.696], [1.264, 4.27, 23.887], [1.074, 4.97, 18.393], [3.328, 6.191, 18.142], [4.638, 0.494, 20.204], [6.514, 4.593, 22.065], [8.267, 7.077, 23.824], [6.509, 1.872, 21.886], [3.016, 4.59, 22.073], [3.043, 7.345, 19.79], [8.265, 5.71, 22.351], [10.062, 3.74, 19.31], [4.765, 4.274, 23.887], [8.065, 5.704, 20.212], [3.014, 8.368, 23.461], [2.624, 3.695, 19.091], [3.185, 6.088, 15.988], [1.26, 1.827, 23.843], [4.754, 5.851, 20.277], [4.947, 8.169, 19.143], [6.692, -0.113, 18.231], [6.516, 7.123, 21.872], [10.596, 7.843, 15.684], [4.211, 4.216, 16.685], [3.065, 1.256, 17.647], [1.274, 1.087, 20.142], [0.806, 3.27, 16.954], [4.768, 7.076, 23.824], [9.524, 6.02, 17.812], [6.462, 1.331, 19.746], [3.014, 9.844, 22.077], [1.391, 5.673, 16.628], [5.051, 2.816, 19.4], [4.764, 5.709, 22.352], [1.122, 1.178, 16.679], [10.113, 3.123, 16.263], [10.046, 0.972, 17.942], [5.828, 1.527, 16.077], [4.082, 4.836, 12.228], [2.566, 8.046, 15.897], [7.65, 8.109, 18.396], [6.191, 6.479, 14.988], [3.807, 4.425, 13.532], [1.188, 9.818, 16.271], [3.918, 9.41, 17.486], [7.675, 2.574, 18.659], [7.5, 6.725, 15.415], [7.491, 9.35, 17.814], [8.017, 1.401, 16.568], [1.26, 8.506, 15.926], [2.61, 1.343, 15.072], [10.108, 1.974, 15.456], [2.865, 1.171, 13.732], [4.31, 3.252, 14.013], [8.221, 9.479, 16.651]]}, "notes_on_the_results": {"known_limit": "Where our DFT code holds a lanthanide's 4f shell in the core, it uses pslibrary's PAW files with an added f projector. That projector was set by agreement with VASP, so a repeat in VASP isn't wholly independent. "}, "run_times": ["melt and quench of 2 cells with the learned potential PET-MAD, 64 runs (164 atoms): 3,337 to 7,454 s each on 4 vCPUs (AMD EPYC).", "r²SCAN relaxation in our DFT code, 128 runs (164 atoms): 127 to 736 s each on 16 vCPUs (AMD EPYC, Intel Xeon).", "HSE06 single point in our DFT code, 4 runs (164 atoms): 388 to 731 s each on 16 vCPUs (AMD EPYC, Intel Xeon)."]}